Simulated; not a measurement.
{"formula": "Ba2Sr5Bi3P2", "space_group": "I4/mmm", "property": "plasma frequency and Fermi velocity", "method": {"name": "r²SCAN+rVV10", "program": "The DFT code and BoltzTraP2 26.3.1", "known_error": "In our tests on 28 metals, its plasma frequencies missed the measured ones by 13% in the median and were mostly too high, most of all in the magnets Fe and FeSn, at 1.7 and 2.6 times the measured."}, "notes": ["BoltzTraP2 interpolated the bands from 302 irreducible k-points. The sums over the Fermi surface are at 300 K, without spin–orbit coupling. The plasma frequency is Drude's, unscreened. All electrons are taken to have one mean free path λ, which isn't calculated. Correlations that make electrons heavier are left out."], "values": {"plasma_frequency_eV": 1.57, "rms_fermi_velocity_1e5_m_per_s": 3.31, "resistivity_times_mean_free_path_1e-16_ohm_m2": 70.6, "lowest_plasma_frequency_eV": 0.94, "highest_plasma_frequency_eV": 1.81, "resistivity_times_mean_free_path_along_best_axis_1e-16_ohm_m2": 54.5, "resistivity_times_mean_free_path_along_worst_axis_1e-16_ohm_m2": 173}, "structure": {"cell": {"a": 5.684, "c": 29.424}, "sites": [["Ba", "4e", 0, 0, 0.2044], ["Sr", "2a", 0, 0, 0], ["Sr", "8g", 0, 0.5, 0.0978], ["Bi", "2b", 0, 0, 0.5], ["Bi", "4e", 0, 0, 0.3256], ["P", "4e", 0, 0, 0.0985]], "relaxed_in": "r²SCAN+rVV10", "starting_structure": "a calculated one from the Alexandria database"}, "ground_state": {"method": "r²SCAN+rVV10", "program": "dft", "energy_above_hull_meV_per_atom": 102, "magnetic_order": "none"}, "notes_on_the_results": {"notes": ["The plasma frequency is 1.81 eV in the ab plane and 0.94 along c, with a root mean square of 1.57. On their own k-mesh, these sums have 0.34 states per eV and atom at the Fermi level.", "The resistivity times λ is 54.5 × 10⁻¹⁶ Ω m² in the ab plane and 173 along c, with a harmonic mean of 70.6."]}, "run_times": {"this_property": ["r²SCAN+rVV10 single point with band energies, 7 runs (12 atoms, 100 k-points): from 9 s (bands at 22 k-points) to 31 s (bands at 320 k-points) on 16 vCPUs (AMD EPYC), summing to 2.6 min.", "BoltzTraP2, band interpolation and Boltzmann transport, 4 runs (12 atoms, 7 bands): from 2 s (22 irreducible k-points) to 2 s (302 irreducible k-points) on 4 vCPUs (Intel Xeon), summing to 8 s.", "Together these used 42 vCPU-minutes."]}}